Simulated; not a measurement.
{"formula": "RbFe2Te3", "space_group": "Cmcm", "property": "core-level shift in X-ray photoemission", "of": {"line": "Fe 2p", "reference": "LaFePO, in space group 129"}, "method": {"name": "r²SCAN without spin–orbit coupling, with a core electron lifted to the lowest empty level on one atom in a supercell of 48 atoms, and the valence electrons relaxed (ΔSCF). Our own script subtracts the reference crystal's result", "program": "VASP 6.6.1, with our DFT code and pydefect 0.10.1 for a charged supercell's images", "known_error": "Our only tests on magnets were ten lines of Fe, Co, Ni, NiO, Co₃Sn₂S₂, CuBi₂O₄ and VN (to which r²SCAN gives moments), of which divalent Cu's lay 1.9 eV below the measured one with the electron lifted as here, and the others from 0.7 below to 0.4 above, while in ionic oxides without moments most lines were about 1 eV too high."}, "notes": ["Counted from the valence band's top, as the known error's measurements of such crystals are too, a shift tells as much of that top as of the atom's charge. Counted from the Fermi level, as most spectra are, the line would lie higher by up to that top's real distance from the conduction band. The top is r²SCAN's, whose error differs between kinds of state, so a small shift between two crystals with unlike tops may be the functional's.", "If the valence band's top is mainly of the p states of Te, spin–orbit coupling would raise it, and the shift with it, by tenths of an eV.", "A positive shift is a higher binding energy than the reference's. The initial-state part is from the level's depth in the ground state, and the screening part is positive where the hole is screened less well than in the reference. Satellites, vibrations and surfaces are left out.", "The reference was calculated at its structure as relaxed in r²SCAN.", "The remaining notes are on the crystal's structure and ground state.", "r²SCAN's large moments can open a gap in a chalcogenide or pnictide of Fe, Co or Ni that is really a metal, as FeSe is, though a real gap may also be over twice as wide.", "r²SCAN+rVV10 can choose the wrong magnetic order, or give one to a crystal that really has none."], "caution": "Some of these results are doubtful; see the notes after them.", "structure": {"cell": {"a": 9.967, "b": 12.558, "c": 6.022}, "sites": [["Rb", "4c", 0, 0.1577, 0.25], ["Fe", "8e", 0.3636, 0, 0], ["Te", "4c", 0, 0.6305, 0.25], ["Te", "8g", 0.2223, 0.881, 0.25]], "relaxed_in": "r²SCAN+rVV10", "starting_structure": "a calculated one from the Materials Project"}, "values": {"binding_energy_from_the_valence_band_top_eV": 707.54, "binding_energy_shift_eV": 0.74, "initial_state_part_eV": 0.69, "screening_part_eV": 0.04, "counted_from": "the valence band's top", "reference_counted_from": "the Fermi level"}, "ground_state": {"method": "r²SCAN+rVV10", "program": "our DFT code", "energy_above_hull_meV_per_atom": 0, "magnetic_order": "antiferromagnetic"}, "notes_on_the_results": {"notes": ["The spins were started in the crystal's antiferromagnetic order. The reference, LaFePO, is calculated with no moments allowed, so any shift includes what the moments themselves do. The calculated moment on Fe, if it is real, would split the line into a multiplet. That is left out, since the level is averaged over both spins, so a spectrum's tallest peak may lie elsewhere. The hole changes its atom's valence moment from 3.2 to 2.0 μB. A real line then has satellites, and this is the energy of its best screened part.", "In r²SCAN, whose gaps are usually too narrow, the hole pulls an empty level down to the valence band, and electrons fall into it. That makes the energy less sure than usual. With the core electron taken out, the supercell's charge then spreads through that band, and a point charge's correction for its periodic images doesn't apply. So the energy is a neutral supercell's, in which the core electron stays, and which has no such correction. That stands for photoemission with the lowered level filled, since taking an electron from the valence band's top, far from the hole, costs nothing on this scale. If a real hole pulls such a level down too, its line has satellites, and this is the energy of its best screened part.", "The level's depth is from the crystal's own cell, and the screening part from two runs of the supercell with the same settings, with the hole and without. There the hole's atom is a species of its own, and the others may have softer PAW files. The neutral supercell was run beside a charged one, and is taken since its energy is lower than that one's with the correction. Its valence band's top is placed by a further run of the crystal's own cell, with the other atoms' PAW files."]}, "run_times": {"this_property": ["Our DFT code, PBEsol+U DFPT permittivity and Born charges with their ground state (24 atoms, 50 k-points, further k-points of its own for the field's response, spin-polarised): 5.2 min on 16 vCPUs (AMD EPYC).", "pydefect, image-charge correction: 3 s on 4 vCPUs (Intel Xeon).", "Its runs, timed or not, include those on its reference."]}}